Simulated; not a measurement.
{"material": "amorphous Hf₀.₉Al₀.₁O₁.₉₅ on Ge", "family": "amorphous insulators on silicon, germanium and other cubic channels", "design": {"channel": "Ge", "host": "Hf", "guest": "Al", "share": 0.1, "nitrogen": 0}, "what": "one cell of amorphous Hf₀.₉Al₀.₁O₁.₉₅", "formula": "Al4Hf31O68", "method": "Quenched from the melt with the learned potential PET-MAD, which also gave the vibrations, and relaxed with its cell in r²SCAN (our DFT code). The gap with vibrations is from one snapshot, so its difference from the gap at rest is noisy. A gap is at Γ. It passes over one filled level for every 20 anions, and up to as many empty ones that are spread over fewer than ten atoms. The optical permittivity is from r²SCAN in VASP.", "check_against_measurements": {"summary": "This method failed its check, against internal photoemission from one group on 12 channels and photoemission from seven groups on silicon. Between channels, a change in the insulator's conduction edge over the channel's valence edge was 0.68 eV off (root mean square), where 0.5 was allowed and predicting no change gives 0.70. A change of insulator was 0.69 eV off for electrons, against 0.64, and 0.87 for holes, against 0.92. Without silica, both were about twice as far off as predicting no change. Against internal photoemission, the conduction edges of insulators other than silica lay 0.5 eV too low on silicon, on average, and 0.5 eV too high on germanium. Barriers for holes were 0.7 eV too high on average, and Al₂O₃'s and HfO₂'s on silicon 0.9 to 2.3 eV too high. Nine of the alloy channels weren't compared, SiGe among them. The channel's gap, which the barrier for electrons subtracts, is unchecked, as are the density, the permittivity and the bonds.", "properties": {}}, "caveats": ["By our own rule, a cell is partly crystallised if its cations' strongest Bragg peak is over half a perfect crystal's. Glassy ones have 0.15 to 0.4 of it, and some lie between.", "The hybrid's gaps of these glasses can miss those of real films by about 2 eV either way. Silica's is 9.9 eV against a measured 8.9 (Afanas'ev and Stesmans, 2000)."], "quench_ps": 14.1, "partly_crystallised": false, "density_g_cm3": 8.668, "optical_permittivity_zz": 4.145, "gap_ev": {"r2scan": 4.726, "hse06": 5.843, "dielectric_dependent_pbe0": 6.527, "dielectric_dependent_pbe0_with_vibrations": 6.24}, "cations": {"Al": {"anions_around": 4.25, "median_bond_angstrom": 1.767}, "Hf": {"anions_around": 6.677, "median_bond_angstrom": 2.115}}, "largest_force_left_ev_angstrom": 0.017, "structure_from_learned_potential": {"lattice_angstrom": [[10.928, 0.0, 0.0], [0.0, 10.928, 0.0], [0.0, 0.0, 10.928]], "sites_fractional": [["O", 0.4077, 0.9943, 0.2923], ["O", 0.3693, 0.5964, 0.6073], ["O", 0.7301, 0.4936, 0.0457], ["O", 0.8815, 0.1663, 0.9449], ["Hf", 0.9549, 0.809, 0.1066], ["Hf", 0.1866, 0.9717, 0.6955], ["O", 0.0409, 0.7306, 0.2602], ["Hf", 0.4456, 0.46, 0.1847], ["O", 0.3622, 0.6157, 0.3213], ["O", 0.8907, 0.154, 0.3052], ["Hf", 0.4645, 0.0534, 0.8112], ["O", 0.5642, 0.9049, 0.1602], ["Hf", 0.1129, 0.3863, 0.4628], ["O", 0.0151, 0.9722, 0.0177], ["O", 0.7241, 0.5822, 0.4988], ["Hf", 0.4475, 0.7562, 0.7202], ["Hf", 0.79, 0.731, 0.7997], ["Hf", 0.4471, 0.7846, 0.2577], ["O", 0.8782, 0.5313, 0.2638], ["Hf", 0.5594, 0.5254, 0.5722], ["O", 0.765, 0.9189, 0.8921], ["Hf", 0.9454, 0.8513, 0.574], ["O", 0.7671, 0.8636, 0.6569], ["Al", 0.9497, 0.4116, 0.1812], ["O", 0.6078, 0.1516, 0.7235], ["O", 0.3236, 0.1597, 0.0679], ["O", 0.8568, 0.0957, 0.6999], ["O", 0.6112, 0.7101, 0.3259], ["O", 0.1029, 0.6783, 0.0492], ["O", 0.6512, 0.7074, 0.9198], ["Hf", 0.2599, 0.6821, 0.49], ["O", 0.3057, 0.7647, 0.15], ["O", 0.4802, 0.1599, 0.4724], ["Hf", 0.7544, 0.0261, 0.3233], ["O", 0.9573, 0.4762, 0.5154], ["O", 0.1575, 0.5952, 0.7782], ["O", 0.8967, 0.6742, 0.6545], ["O", 0.8612, 0.5435, 0.8408], ["O", 0.0852, 0.1346, 0.7808], ["O", 0.2286, 0.393, 0.6107], ["Hf", 0.0323, 0.5938, 0.9059], ["Hf", 0.59, 0.2772, 0.3734], ["Hf", 0.8295, 0.4948, 0.6542], ["Al", 0.6808, 0.7509, 0.4688], ["O", 0.5315, 0.6216, 0.1212], ["O", 0.5148, 0.9549, 0.6527], ["O", 0.021, 0.2361, 0.5423], ["Hf", 0.2246, 0.2546, 0.2113], ["O", 0.4672, 0.4178, 0.0142], ["Hf", 0.2216, 0.1957, 0.9102], ["Hf", 0.7051, 0.5966, 0.2018], ["O", 0.3646, 0.2069, 0.7667], ["O", 0.842, 0.7728, 0.4254], ["O", 0.299, 0.0731, 0.5802], ["O", 0.6693, 0.3613, 0.8676], ["O", 0.282, 0.0119, 0.8486], ["O", 0.9105, 0.3458, 0.7549], ["O", 0.872, 0.998, 0.4747], ["Hf", 0.7035, 0.038, 0.6042], ["Hf", 0.5852, 0.5275, 0.9292], ["O", 0.7102, 0.163, 0.4647], ["O", 0.2394, 0.2576, 0.4106], ["O", 0.7885, 0.7426, 0.1262], ["Al", 0.6109, 0.3103, 0.7299], ["O", 0.5472, 0.0598, 0.9775], ["O", 0.6605, 0.5761, 0.7346], ["O", 0.9309, 0.753, 0.9193], ["O", 0.1482, 0.5577, 0.3874], ["Hf", 0.4298, 0.9839, 0.4807], ["Hf", 0.922, 0.0074, 0.8618], ["O", 0.4317, 0.2695, 0.241], ["O", 0.4714, 0.39, 0.4704], ["O", 0.3551, 0.8211, 0.4234], ["O", 0.5566, 0.7237, 0.5762], ["O", 0.2236, 0.372, 0.8825], ["O", 0.2572, 0.4476, 0.1715], ["Hf", 0.4775, 0.0923, 0.1535], ["O", 0.4844, 0.8657, 0.8661], ["O", 0.0805, 0.733, 0.5139], ["Hf", 0.3599, 0.2622, 0.5749], ["O", 0.8579, 0.2942, 0.1244], ["Hf", 0.0278, 0.1018, 0.4169], ["O", 0.0614, 0.3492, 0.2811], ["O", 0.6326, 0.929, 0.4456], ["O", 0.1058, 0.2276, 0.0581], ["O", 0.0913, 0.9712, 0.529], ["O", 0.8634, 0.9628, 0.1864], ["Hf", 0.9567, 0.6311, 0.4045], ["Hf", 0.9598, 0.1295, 0.1272], ["Hf", 0.1985, 0.6309, 0.2012], ["Hf", 0.6194, 0.8726, 0.9922], ["O", 0.6147, 0.4356, 0.2742], ["Al", 0.9683, 0.2127, 0.6936], ["O", 0.6342, 0.1434, 0.2396], ["O", 0.2882, 0.8189, 0.6566], ["O", 0.4736, 0.3958, 0.7012], ["O", 0.427, 0.6104, 0.8378], ["O", 0.6887, 0.3752, 0.6032], ["Hf", 0.3003, 0.4864, 0.7685], ["O", 0.9882, 0.4591, 0.0282], ["Hf", 0.8396, 0.361, 0.9456], ["O", 0.0218, 0.8963, 0.743], ["O", 0.1154, 0.1002, 0.255]]}, "structure_after_r2scan": {"lattice_angstrom": [[10.849, 0.315, -0.18], [0.315, 10.908, 0.337], [-0.18, 0.337, 10.916]], "sites_fractional": [["O", 0.4243, 0.9911, 0.3066], ["O", 0.3779, 0.5935, 0.6051], ["O", 0.7292, 0.495, 0.0406], ["O", 0.8804, 0.1704, 0.9468], ["Hf", 0.9167, 0.8211, 0.0921], ["Hf", 0.2041, 0.9608, 0.7184], ["O", 0.0184, 0.7141, 0.2221], ["Hf", 0.4439, 0.4351, 0.1484], ["O", 0.345, 0.6345, 0.3416], ["O", 0.9085, 0.1353, 0.3081], ["Hf", 0.4616, 0.0541, 0.8075], ["O", 0.5105, 0.8892, 0.1339], ["Hf", 0.1105, 0.3919, 0.4649], ["O", 0.011, 0.9693, 0.0185], ["O", 0.7199, 0.5971, 0.4897], ["Hf", 0.4854, 0.7424, 0.7302], ["Hf", 0.8181, 0.7365, 0.822], ["Hf", 0.4108, 0.8034, 0.2694], ["O", 0.8613, 0.5297, 0.2671], ["Hf", 0.5501, 0.5248, 0.5498], ["O", 0.7898, 0.9026, 0.9341], ["Hf", 0.9605, 0.8579, 0.5937], ["O", 0.804, 0.9042, 0.7066], ["Al", 0.9395, 0.4114, 0.1882], ["O", 0.5889, 0.1631, 0.7103], ["O", 0.3237, 0.1618, 0.0687], ["O", 0.8408, 0.1329, 0.706], ["O", 0.5893, 0.7124, 0.3084], ["O", 0.1905, 0.6118, 0.024], ["O", 0.6449, 0.7139, 0.8809], ["Hf", 0.2531, 0.689, 0.4956], ["O", 0.2676, 0.7883, 0.164], ["O", 0.485, 0.1408, 0.4781], ["Hf", 0.775, 0.0146, 0.3375], ["O", 0.9581, 0.495, 0.5205], ["O", 0.1627, 0.594, 0.7482], ["O", 0.8766, 0.6958, 0.6507], ["O", 0.8568, 0.5505, 0.8356], ["O", 0.0783, 0.1361, 0.7868], ["O", 0.2379, 0.3937, 0.6022], ["Hf", 0.0752, 0.5603, 0.907], ["Hf", 0.5804, 0.2585, 0.3646], ["Hf", 0.8272, 0.5101, 0.6513], ["Al", 0.6692, 0.7581, 0.4456], ["O", 0.5179, 0.5984, 0.0928], ["O", 0.5484, 0.9479, 0.6701], ["O", 0.0147, 0.247, 0.5421], ["Hf", 0.2259, 0.2472, 0.2167], ["O", 0.4669, 0.3956, 0.9818], ["Hf", 0.2137, 0.2021, 0.9113], ["Hf", 0.6824, 0.5881, 0.1961], ["O", 0.3514, 0.2309, 0.7812], ["O", 0.8266, 0.7961, 0.3969], ["O", 0.3344, 0.0649, 0.625], ["O", 0.6803, 0.3626, 0.8611], ["O", 0.2851, 0.0244, 0.8674], ["O", 0.9247, 0.3619, 0.7586], ["O", 0.8866, 0.004, 0.4978], ["Hf", 0.7037, 0.0482, 0.6082], ["Hf", 0.585, 0.5223, 0.9149], ["O", 0.7195, 0.1662, 0.4583], ["O", 0.2307, 0.2371, 0.4263], ["O", 0.7467, 0.7458, 0.1108], ["Al", 0.6232, 0.3142, 0.7249], ["O", 0.5593, 0.0547, 0.9709], ["O", 0.6229, 0.5806, 0.7149], ["O", 0.9628, 0.7232, 0.9415], ["O", 0.1352, 0.5637, 0.385], ["Hf", 0.4431, 0.9601, 0.5018], ["Hf", 0.9151, 0.0172, 0.8544], ["O", 0.4305, 0.253, 0.2367], ["O", 0.4746, 0.3762, 0.4661], ["O", 0.316, 0.8447, 0.4298], ["O", 0.5358, 0.7512, 0.5441], ["O", 0.1924, 0.3905, 0.8833], ["O", 0.2667, 0.4378, 0.1932], ["Hf", 0.4821, 0.0782, 0.1483], ["O", 0.4736, 0.868, 0.8671], ["O", 0.0667, 0.7443, 0.4973], ["Hf", 0.3729, 0.2554, 0.5818], ["O", 0.8601, 0.2914, 0.1289], ["Hf", 0.0539, 0.1119, 0.4261], ["O", 0.0603, 0.3453, 0.2875], ["O", 0.6437, 0.9335, 0.456], ["O", 0.1028, 0.229, 0.0617], ["O", 0.113, 0.9782, 0.5499], ["O", 0.8471, 0.9674, 0.1786], ["Hf", 0.9448, 0.6446, 0.3915], ["Hf", 0.9647, 0.1231, 0.1278], ["Hf", 0.1962, 0.6307, 0.2017], ["Hf", 0.6139, 0.8617, 0.9938], ["O", 0.6035, 0.4236, 0.2629], ["Al", 0.9655, 0.2274, 0.6924], ["O", 0.6368, 0.1208, 0.2396], ["O", 0.3128, 0.8193, 0.6692], ["O", 0.4786, 0.3931, 0.6904], ["O", 0.419, 0.6037, 0.8386], ["O", 0.6992, 0.3866, 0.6034], ["Hf", 0.3092, 0.4743, 0.7638], ["O", 0.9841, 0.4621, 0.0392], ["Hf", 0.8487, 0.3652, 0.9471], ["O", 0.0369, 0.8941, 0.7609], ["O", 0.1307, 0.0932, 0.261]]}, "run_times": ["r²SCAN and HSE06 on the channel's crystal in our DFT code (8 atoms): 44 s on 16 vCPUs (Intel Xeon).", "melt, quench and vibrations of the glass with PET-MAD, 6 runs (103 atoms): 2,058 to 2,235 s each on 4 vCPUs (AMD EPYC).", "r²SCAN relaxation of the glass in our DFT code, 6 runs (103 atoms): 117 to 565 s each on 16 vCPUs (AMD EPYC, Intel Xeon).", "levels of the glass in our DFT code, once with HSE06 and twice with dielectric-dependent PBE0, 6 runs (103 atoms): 446 to 1,844 s each on 16 vCPUs (AMD EPYC, Intel Xeon).", "melt and quench of the insulator on the channel with PET-MAD, 10 runs (228 atoms): 587 to 1,546 s each on 16 vCPUs (AMD EPYC, Intel Xeon).", "r²SCAN relaxation of the stack in our DFT code, 10 runs (228 atoms): 401 to 792 s each on 16 vCPUs (AMD EPYC, Intel Xeon)."]}